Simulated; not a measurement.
{"conductor": "VSi2 (C40)", "space_group": "P6_222 (180)", "shape": "a free-standing wire along [0001]", "atoms_in_the_bare_cut's_repeat": "V12Si24", "nominal_diameter_nm_at_r²SCAN's_lattice": 0.95, "series": ["The wires of VSi2 (C40) along [0001]"], "about": "The ballistic conductance counts the channels that are open along the current, with the atoms at rest. It's the most that this perfect periodic structure could pass, with ideal contacts, and isn't a resistivity: a real line conducts far less once it's longer than a mean free path, and roughness can scatter its surface's states most.", "method": "Plane-wave PAW DFT in VASP, in r²SCAN, PBEsol and RPBE, at 450 eV, with the datasets Si and V_pv, about 11 Å of vacuum and no dipole correction. The structure is r²SCAN's, and in PBEsol and RPBE it's scaled evenly to that method's own bulk volume, without being relaxed again. The self-consistent run, which gives the work function, has a Gaussian smearing of 0.06 eV, and k-points that span 60 Å or more. In its fixed potential we took the bands and their slopes at 30 k-points in r²SCAN, on a mesh that is 3 times as fine near the Fermi level. Our own script then continued each level linearly across its cell of that mesh, found the chemical potential at 300 K, and averaged the number of open channels over the electrons' energies. The bulk's values are calculated likewise, along the same direction. The nominal diameter and cross-section are those of a cylinder that holds the conductor's atoms at the bulk's mean volume for an atom. The excess energy is at 0 K, over as much of the bulk crystal as its atoms make. 1 fΩ m² is 10⁻¹⁵ Ω m², and one quantum is 77.5 µS.", "structure_found_by": "Of the round cuts of about this diameter through the crystal, we took the one that breaks the fewest bonds for its girth and keeps near the formula, by a count of bonds and not by DFT. It keeps r²SCAN's bulk lattice along its axis, in the shortest repeat. PBEsol relaxed all its atoms, both as cut and from a shaken start with no symmetry. The shaken one ended no lower, to within 10 meV, so r²SCAN then relaxed the other. Longer repeats and other packings weren't searched, so it needn't be the lowest form, and a real wire might reconstruct or break up. r²SCAN's relaxation has 0.1 eV of smearing, and k-points that span 80 Å or more. With those it also tried a start with parallel moments and one with mixed signs. The cell is 0.480 eV lower with moments, so it was relaxed again with them, and the other methods start from those. Each method's final run also started from larger moments, whose state is taken, with no further relaxation, if it's over 3 meV lower. Another magnetic order may be lower still.", "tests": "Our sums gave free electrons' exact conductance within 1% in one, two and three dimensions, but they can miscount at a node or a small gap, usually upwards, unless the mesh there is very fine. Several metals' bulk conductances are within about 1% of those that a second code, our DFT code, gave by another method, and CoSi's and CuAl2's within 3%. A finer mesh moved most tested bulks' by at most about 1%. In six wires, of Cu, Ru, Mo, NiAl, CoSi and NbAs, a cutoff of 600 eV, 5 Å more vacuum or denser k-points in the self-consistent run moved r²SCAN's conductance by at most 1.3%, its excess energy by 0.2% and its work function by 0.09 eV (2%). Two other settings matter more. ", "lab_check": "The conductance hasn't been checked against measurements. The work functions missed our check, on 24 clean faces of ten elements, in films of 1.5 nm or more, against Derry, Kern and Worth's recommended values (as arXiv:1902.07811 quotes them). On average r²SCAN's were 0.28 eV (5.9%) off, PBEsol's 0.20 eV (4.2%) and RPBE's 0.41 eV (8.7%), mostly too low, where our mark was 5%. Their changes between faces were 38 to 43% off, against a mark of 35%, though about 89% had the right sign.", "doubts": ["Some of these results are doubtful; see the notes after them."], "results": {"r²SCAN": {"ballistic_conductance_along": {"[0001]": {"in_quanta_of_2e2_over_h": 1.2, "per_area_of_the_cross_section_per_fOhm_m2": 0.13, "the_bulk's_per_fOhm_m2": 0.403, "over_the_bulk's": 0.323, "quanta_with_the_chemical_potential_shifted_by_eV": {"-0.2": 2.28, "-0.1": 1.63, "+0.1": 1.12, "+0.2": 1.71}, "percent_in_the_up_spin": 50, "conductivity_over_the_bulk's_if_all_states_had_one_lifetime": 0.153}}, "density_of_states_at_the_chemical_potential_per_eV_and_atom_of_the_conductor": 0.206, "the_bulk's_density_of_states": 0.635, "work_function_eV": 4.41, "excess_energy_eV_per_atom": 0.705, "excess_energy_per_nominal_surface_J_m2": 2.15, "moments_in_the_atoms'_spheres_muB": {"least": -1.72, "most": 2.23, "sum": 2.29}}, "PBEsol": {"lengths_scaled_by": 0.9987, "ballistic_conductance_along": {"[0001]": {"in_quanta_of_2e2_over_h": 2.29, "per_area_of_the_cross_section_per_fOhm_m2": 0.25, "the_bulk's_per_fOhm_m2": 0.437, "over_the_bulk's": 0.573, "quanta_with_the_chemical_potential_shifted_by_eV": {"-0.2": 2.6, "-0.1": 2.32, "+0.1": 3.0, "+0.2": 2.77}, "percent_in_the_up_spin": 53, "conductivity_over_the_bulk's_if_all_states_had_one_lifetime": 0.192}}, "density_of_states_at_the_chemical_potential_per_eV_and_atom_of_the_conductor": 0.697, "the_bulk's_density_of_states": 0.719, "work_function_eV": 4.36, "excess_energy_eV_per_atom": 0.804, "excess_energy_per_nominal_surface_J_m2": 2.46, "moments_in_the_atoms'_spheres_muB": {"least": -1.13, "most": 1.84, "sum": 1.85}}, "RPBE": {"lengths_scaled_by": 1.0118, "ballistic_conductance_along": {"[0001]": {"in_quanta_of_2e2_over_h": 1.63, "per_area_of_the_cross_section_per_fOhm_m2": 0.173, "the_bulk's_per_fOhm_m2": 0.414, "over_the_bulk's": 0.418, "quanta_with_the_chemical_potential_shifted_by_eV": {"-0.2": 2.3, "-0.1": 1.79, "+0.1": 2.4, "+0.2": 2.42}, "percent_in_the_up_spin": 56, "conductivity_over_the_bulk's_if_all_states_had_one_lifetime": 0.163}}, "density_of_states_at_the_chemical_potential_per_eV_and_atom_of_the_conductor": 0.43, "the_bulk's_density_of_states": 0.732, "work_function_eV": 4.24, "excess_energy_eV_per_atom": 0.643, "excess_energy_per_nominal_surface_J_m2": 1.92, "moments_in_the_atoms'_spheres_muB": {"least": -1.36, "most": 2.04, "sum": 2.14}}}, "agreement_on_the_conductance_per_area": {"[0001]": {"range_across_methods_as_percent_of_their_mean": 65, "it_is": "below the bulk's in every method"}}, "inside_the_wire": {"about": "In r²SCAN. The shares of the conductance along [0001] weigh each state by its projections on the atoms' spheres, which favour d orbitals.", "a_bond_joins_atoms_of_the_ideal_cut_within_A": 2.99, "percent_of_the_bulk's_bonds_lost": 27, "mean_change_in_a_bond's_length_percent": 0.0, "widest_distance_across_between_nuclei_A": 9.1, "percent_of_atoms_that_lost_a_bond": 75, "percent_of_the_conductance_on_those": 79}, "structure_in_r²SCAN": {"repeat_A": [[6.3219, 0.0, 0.0]], "currents'_directions": {"[0001]": [1.0, 0.0, 0.0]}, "atoms_A": [["Si", 5.29, 5.313, 9.602], ["Si", 1.045, 4.141, 8.94], ["Si", 3.208, 6.424, 8.89], ["Si", 3.139, 4.242, 7.67], ["Si", 5.273, 5.333, 7.107], ["Si", 1.087, 6.322, 7.672], ["V", 3.157, 4.282, 10.27], ["V", 5.202, 3.126, 8.334], ["V", 1.127, 6.312, 10.226], ["V", 0.993, 4.086, 6.41], ["V", 5.374, 7.565, 8.381], ["V", 3.178, 6.427, 6.339], ["Si", 1.109, 4.209, 11.732], ["Si", 5.155, 2.863, 10.869], ["Si", 3.255, 1.874, 9.009], ["Si", 3.123, 6.53, 11.656], ["Si", 0.786, 1.735, 7.529], ["Si", 5.474, 7.65, 10.968], ["V", 5.194, 5.298, 12.107], ["V", 1.086, 1.966, 10.181], ["Si", 1.132, 8.611, 9.02], ["Si", 5.2, 3.019, 5.789], ["Si", 3.35, 8.663, 7.491], ["Si", 3.019, 4.299, 5.015], ["Si", 5.204, 7.691, 5.839], ["Si", 1.147, 6.254, 5.02], ["V", 3.332, 8.627, 10.085], ["V", 2.975, 2.108, 6.389], ["V", 1.12, 8.505, 6.403], ["V", 5.198, 5.418, 4.597], ["Si", 3.019, 2.043, 11.692], ["Si", 3.205, 4.1, 12.916], ["Si", 0.723, 6.709, 12.791], ["Si", 5.508, 0.706, 9.298], ["Si", 1.521, 8.571, 11.647], ["Si", 4.888, 0.778, 7.003]], "their_moments_muB": [0.01, 0.01, -0.02, 0.01, -0.03, -0.02, 0.47, 0.02, -0.3, 0.45, 0.13, 0.05, 0.02, 0.02, 0.03, 0.02, 0.03, 0.01, -1.33, -1.64, -0.03, 0.01, -0.04, -0.02, -0.06, -0.06, 1.77, -1.71, 2.24, 2.19, 0.01, 0.02, 0.01, 0.01, -0.02, 0.04]}, "notes_on_the_results": {"doubts": ["It has moments in r²SCAN, unlike the bulk in these runs. r²SCAN tends to overestimate a metal's moments, so they may be too large or spurious."]}, "run_times": ["r²SCAN relaxation of a bulk crystal, in VASP, 2 runs (9 atoms): 75 to 182 s each on 16 vCPUs (AMD EPYC, Intel Xeon).", "r²SCAN bands of a bulk crystal, in VASP (9 atoms): 498 s on 32 vCPUs (AMD EPYC).", "PBEsol relaxation of a bulk crystal, in VASP, 2 runs (9 atoms): 41 to 96 s each on 16 vCPUs (AMD EPYC).", "PBEsol bands of a bulk crystal, in VASP (9 atoms): 171 s on 32 vCPUs (AMD EPYC).", "RPBE relaxation of a bulk crystal, in VASP, 2 runs (9 atoms): 20 to 122 s each on 16 vCPUs (AMD EPYC, Intel Xeon).", "RPBE bands of a bulk crystal, in VASP (9 atoms): 220 s on 32 vCPUs (AMD EPYC).", "PBEsol relaxation of a wire, in VASP, 2 runs (36 atoms): 1,556 to 1,858 s each on 32 vCPUs (AMD EPYC).", "r²SCAN relaxation of a wire, in VASP, 2 runs (36 atoms): 2,106 to 2,668 s each on 32 vCPUs (AMD EPYC).", "r²SCAN single point of a wire, in VASP, 3 runs (36 atoms): 1,294 to 17,528 s each on 32 vCPUs (AMD EPYC).", "r²SCAN relaxation of a wire, in VASP, which ended unfinished, 3 runs (36 atoms): 3,893 to 5,422 s each on 32 vCPUs (AMD EPYC).", "r²SCAN bands of a wire, in VASP (36 atoms): 3,970 s on 32 vCPUs (AMD EPYC).", "r²SCAN single point of a bulk crystal, in VASP (9 atoms): 119 s on 16 vCPUs (Intel Xeon).", "PBEsol bands of a wire, in VASP (36 atoms): 3,144 s on 32 vCPUs (AMD EPYC).", "PBEsol single point of a wire, in VASP (36 atoms): 541 s on 32 vCPUs (Intel Xeon).", "PBEsol single point of a bulk crystal, in VASP (9 atoms): 49 s on 16 vCPUs (AMD EPYC).", "RPBE bands of a wire, in VASP (36 atoms): 2,380 s on 32 vCPUs (AMD EPYC).", "RPBE single point of a wire, in VASP (36 atoms): 630 s on 32 vCPUs (AMD EPYC).", "RPBE single point of a bulk crystal, in VASP (9 atoms): 59 s on 16 vCPUs (AMD EPYC)."]}